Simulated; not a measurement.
{"title": "Selective deposition: binding and first reactions of PH₃ [phosphine] on Ge(100)-(2×1), with one H on each dimer atom", "notation": "A star marks what is bound to the surface.", "series": [{"series": "Selective deposition: PH₃ [phosphine] on each surface", "what_changes": "the surface"}, {"series": "Selective deposition: each precursor on Ge(100)-(2×1), with one H on each dimer atom", "what_changes": "the precursor"}], "method": {"slab": "The slab was cut from the bulk crystal, with 7 atomic layers and an H-capped back. The lowest 2 layers and their H are held. For this record DFT relaxed all but the 32 held atoms of the slab's 80 (Ge₅₆H₂₄), in a periodic cell of 11.31 by 11.31 Å at 90° (1.28 nm²) that is 27.5 Å high.", "dft": "Plane-wave PAW DFT, with a cutoff of 510 eV (around which the plane waves fade out), a 2×2 mesh of k-points shifted from Γ by 0.5 and 0.5 of a step, Gaussian smearing of 0.01 eV and a dipole correction. Each gas is one molecule in a box, at the same cutoff. Structures were converged on r²SCAN+rVV10's own forces, to 0.03 eV/Å unless a doubt says otherwise, by our optimiser, in which a learned potential only chooses the next point. Each energy is then a single point with a search for lower electronic states, magnetic ones included. The values in HSE06-D3(BJ), optB88-vdW, rev-vdW-DF2 and ωB97M-V are such single points on r²SCAN+rVV10's structures, and not those methods' own minima or saddles.", "search_for_poses": "Poses of the whole molecule were proposed by the learned potential PET-MAD-S 1.6.0 and another learned potential, from 208 starts and by brief heating. DFT relaxed 6 of the lowest. The bound state is the lowest that stayed whole, of those and of the reactions' own starts, and a lower one may exist.", "search_for_reactions": "The sorts of reaction were chosen by rule, from the molecule's groups and the face's sites. Each was searched with the potential PET-MAD (PET-MAD-S 1.6, learned from r²SCAN without spin), with D3(BJ) added, from many docked starts at a few sites of each kind and from the lowest poses, by climbing from half-made bonds and by driving them. A second search with a learned potential proposed further paths. DFT followed the likeliest paths of the likeliest sorts, going by their tops and by how firmly their products are held. A product is its own path's, and a lower one may lie at another site. A saddle has a negative curvature in DFT, and was followed down on both sides. No barrier was searched for between the gas, the bound state and a path's own start. A lower path, or another reaction altogether, may exist.", "warnings": "The optimiser's points go through the program's interface for dynamics, which can warn of a trajectory's energy whenever the search jumps to an unrelated structure. A real change of electronic state at a given structure shows against its single point, and is then listed as a doubt.", "states": "All of these are r²SCAN+rVV10's, unless a key names another method. An atom's number is its place in the cell, and a bonded neighbour is any atom within about 1.3 times the sum of the covalent radii, which at a saddle can be a mere contact. Energies count from the surface before the step, with any arriving gas far away. An imaginary wavenumber is from DFT's curvature along a direction that the optimiser's model gave, so its size is a lower limit. Bader's charges are left out where their basins were doubtful, and on a slab with covalent bonds between like atoms, where their signs can mislead. Löwdin's are on another scale, and are too positive by the electrons that their orbitals miss, as their mean shows. A slab's gap and edges are those of the whole thin slab at its k-points, surface states and underside included, so they aren't the material's own. Those points omit Γ, so they can overstate even the slab's gap, and serve only to compare states. Where a molecule has no bound empty level, its LUMO is a state of its box. The dipole is the whole cell's, and is positive where its positive end is on top. Lists of vibrations hold the other atoms still, and so can give a smaller imaginary one. Positions are those of the molecule and the atoms that hold it, with the vacuum along +z."}, "known_errors": ["This method's transition states missed our check against measurements: r²SCAN+rVV10 put 18 of 19, mostly of small molecules on silicon and metals, lower against the gas than experiments do, and was off by 0.38 eV on average (76% of their mean size, or 3.7 decades in a rate at 250 °C), and rev-vdW-DF2 by 0.30 eV (59%). A second check judged r²SCAN+rVV10's mean errors by pass marks that we fixed beforehand. Its measurements are mostly of small molecules, and its desorptions mostly of weakly bound ones, near 200 K. The 55 free-energy barriers to desorption from metals were 22% off, mostly too high, which passes, but is no better than guessing one value for all (rev-vdW-DF2 was 30% off, mostly too low, and misses). Without Au and Ag r²SCAN+rVV10's error is 32%, which would miss. The 31 on bare oxides and graphite were 18% off, which passes (rev-vdW-DF2 was 29% off, and misses). The 20 prefactors of desorption were 1.5 decades off, mostly too high, which only just passes, but is no better than guessing one value for all. The 16 free-energy barriers to a first reaction on metals were 26% off, mostly too low, which misses (rev-vdW-DF2 was 26% off, mostly too low, and misses). The 14 free-energy barriers to a layer's decomposition on metals were 51% off, mostly too high, which misses, and is no better than guessing one value for all (rev-vdW-DF2 was 50% off, and misses). The worst was four times too high, in a perfect layer that left its fragments no free site, and 3 more layers gave no value. The 10 chances that a precursor reacts at a collision were 4.2 decades off, too high in 8, which misses, and is no better than guessing one value for all (rev-vdW-DF2 was 4.0 decades off, too high in 8, and misses). About half of those references are our estimates from the dose that saturates a face, whereas the calculation is for its best site. The 12 chances that H₂ or CH₄ reacts at a collision with a metal were 1.6 decades off, too high in 12, which passes (rev-vdW-DF2 was 1.0 decades off, too high in 10, and passes). The 43 full layers' densities were 27% off, which misses. On metals the outcome was right for 42 of 43 molecules that react on heating, and 18 of 27 that leave whole, which misses. Another 5 of its slowest cases hadn't ended. No rate was checked for a precursor of Mo, Ru or Hf, on a native oxide, or for any precursor on a layer.", "In r²SCAN+rVV10, 39 bound states moved by 0.02 eV on average (1% of the binding), and by 0.2 eV at most. The tops of 34 fastest reactions moved by 0.11 eV (11% of the barrier): four were lower by 0.1 to 0.5 eV, and three were higher, the worst by 0.8 and 1.2 eV. Once a slower reaction's top fell by 0.5 eV, which made it the fastest. Both searches share their potentials and their rules for sites, so they can miss the same path.", "Outside the rates, energies are electronic ones, extrapolated to no smearing, with no zero-point, thermal or entropy terms and no spin–orbit coupling. They hold for this slab and coverage, and the slab's size wasn't varied for this case.", "The face is one ideal slab, without steps, defects or impurities other than any that its description names, and it carries one such molecule in each cell.", "These are calculated steps on ideal slabs, and no forecast of whether or where a film grows, even where the methods agree. A rule that we built on such steps called 22 of 50 published cases of selective deposition rightly (44%), where always saying “no selectivity” gets 25.", "Our H-terminated Ge(100) is taken to keep all its H, but a dimer's loss of H₂ costs only 1.3 eV on average in r²SCAN+rVV10. So a hot face has some bare dimers, whose reactions are left out, and can outweigh those that are given."], "binding": {"value": {"quantity": "adsorption energy, which is negative where it binds. With its sign turned it's the barrier to desorption, if none lies in the way of adsorption", "eV": {"r²SCAN+rVV10": -0.23, "HSE06-D3(BJ)": -0.33, "optB88-vdW": -0.27, "rev-vdW-DF2": -0.21, "ωB97M-V": -0.3}, "agreement": "The slab's 5 methods with dispersion agree on the sign, and span 0.12 eV, or 52% of r²SCAN+rVV10's value."}, "relaxed_poses_above_the_lowest_in_r²SCAN+rVV10_eV": "0.00, 0.00, 0.00, 0.02, 0.03, 0.04. These are the relaxations' own energies, before any search for a lower magnetic state.", "held_by": "no bond or hydrogen bond, going by distances", "shortest_distances_Å": {"its P to the face's H": 2.92}, "states": {"the surface alone": {"bonded_neighbours_Å": {"H77": "Ge53 1.54", "H80": "Ge56 1.54"}, "loewdin_charges_e": {"H77": -0.02, "H80": -0.02, "mean of all atoms": 0.03}, "gap_eV": {"r²SCAN+rVV10": 1.39, "HSE06-D3(BJ)": 1.79}, "band_edges_from_the_vacuum_eV": {"r²SCAN+rVV10": {"highest_filled": -4.93, "lowest_empty": -3.54}, "HSE06-D3(BJ)": {"highest_filled": -5.11, "lowest_empty": -3.32}}, "dipole_e_Å": -0.01}, "the free molecule": {"bonded_neighbours_Å": {"P81": "H84 1.42, H82 1.42, H83 1.42"}, "loewdin_charges_e": {"P81": 0.06, "mean of all atoms": 0.05}, "homo_lumo_gap_eV": {"r²SCAN+rVV10": 6.77, "HSE06-D3(BJ)": 6.92}}, "the bound molecule": {"bonded_neighbours_Å": {"H77": "Ge53 1.54", "H80": "Ge56 1.54", "P81": "H84 1.42, H83 1.42, H82 1.42"}, "loewdin_charges_e": {"H77": -0.03, "H80": -0.03, "P81": 0.06, "mean of all atoms": 0.03}, "gap_eV": {"r²SCAN+rVV10": 1.39, "HSE06-D3(BJ)": 1.79}, "dipole_e_Å": 0.07}}, "vibrations": {"method": "r²SCAN+rVV10, harmonic, with imaginary wavenumbers written as negative", "moving_atoms": "H3P", "zero_point_energy_less_the_reactants_eV": 0.04, "wavenumbers_per_cm": [2406, 2396, 2384, 1121, 1119, 987, 203, 177, 148, 61, 54, 48]}, "positions_Å": "Ge53 -0.56 6.20 15.26; Ge56 3.37 2.27 15.26; H77 -0.23 5.84 16.72; H80 3.01 2.59 16.72; P81 2.58 5.41 17.38; H82 3.64 5.01 18.23; H83 2.18 6.48 18.22; H84 1.66 4.50 17.95"}, "reactions": [{"sort": "scission of its P–H bond", "equation": "PH₃ → PH₂* + H*", "reacting_bonds": {"where_the_path's_search_began": "with the molecule's P brought to a GeH bonded to three Ge, and its H to a GeH bonded to three Ge, across the bond between those", "bonds_to_form": ["P81–Ge49", "H82–Ge52"], "bonds_to_break": ["P81–H82"], "bonds_free_to_break_or_stay": ["Ge49–Ge52"]}, "outcome": "Two saddles were found on the path.", "values": [{"quantity": "barrier, from the bound molecule to the highest saddle", "eV": {"r²SCAN+rVV10": 1.35, "HSE06-D3(BJ)": 1.38, "optB88-vdW": 1.21, "rev-vdW-DF2": 1.21, "ωB97M-V": 1.67}, "agreement": "The slab's 5 methods with dispersion span 0.46 eV, or 34% of r²SCAN+rVV10's value."}, {"quantity": "energy of the highest saddle, from the reactants apart", "eV": {"r²SCAN+rVV10": 1.12, "HSE06-D3(BJ)": 1.05, "optB88-vdW": 0.94, "rev-vdW-DF2": 1.0, "ωB97M-V": 1.36}, "agreement": "The slab's 5 methods with dispersion agree on the sign, and span 0.42 eV, or 38% of r²SCAN+rVV10's value."}, {"quantity": "reaction energy with all the products on the surface, from the reactants apart", "eV": {"r²SCAN+rVV10": -0.18, "HSE06-D3(BJ)": -0.27, "optB88-vdW": -0.2, "rev-vdW-DF2": -0.12, "ωB97M-V": -0.22}, "agreement": "The slab's 5 methods with dispersion agree on the sign, and span 0.15 eV, or 83% of r²SCAN+rVV10's value."}], "states": [{"state": "the path's start", "is": "a minimum", "energy_eV": -0.18, "lengths_Å": {"P81–Ge49": 3.98, "H82–Ge52": 4.02, "P81–H82": 1.42, "Ge49–Ge52": 2.5}, "bonded_neighbours_Å": {"Ge49": "H73 1.54, Ge42 2.45, Ge41 2.45, Ge52 2.50", "Ge52": "H76 1.54, Ge45 2.44, Ge44 2.45, Ge49 2.50", "P81": "H82 1.42, H84 1.42, H83 1.42", "H82": "P81 1.42"}, "loewdin_charges_e": {"Ge49": 0.1, "Ge52": 0.1, "P81": 0.07, "H82": 0.04, "mean of all atoms": 0.03}, "gap_eV": {"r²SCAN+rVV10": 1.4, "HSE06-D3(BJ)": 1.8}, "dipole_e_Å": 0.13}, {"state": "saddle 1", "is": "a saddle", "energy_eV": 1.12, "lengths_Å": {"P81–Ge49": 2.53, "H82–Ge52": 3.05, "P81–H82": 1.41, "Ge49–Ge52": 3.12}, "angles_deg": {"H82–P81–Ge49": 112, "Ge52–Ge49–P81": 70, "P81–H82–Ge52": 87, "Ge49–Ge52–H82": 65}, "imaginary_wavenumber_per_cm": 137, "bonded_neighbours_Å": {"Ge49": "H73 1.57, Ge41 2.44, Ge42 2.47, P81 2.53", "Ge52": "H76 1.56, Ge45 2.44, Ge44 2.45", "P81": "H84 1.41, H82 1.41, H83 1.43, Ge49 2.53", "H82": "P81 1.41"}, "loewdin_charges_e": {"Ge49": 0.16, "Ge52": -0.13, "P81": 0.36, "H82": 0.06, "mean of all atoms": 0.03}, "gap_eV": {"r²SCAN+rVV10": 1.26, "HSE06-D3(BJ)": 1.64}, "dipole_e_Å": 0.41}, {"state": "intermediate 1", "is": "a minimum", "energy_eV": 0.8, "lengths_Å": {"P81–Ge49": 2.37, "H82–Ge52": 3.01, "P81–H82": 1.4, "Ge49–Ge52": 3.71}}, {"state": "saddle 2", "is": "a saddle", "energy_eV": 1.0, "lengths_Å": {"P81–Ge49": 2.37, "H82–Ge52": 2.47, "P81–H82": 1.43, "Ge49–Ge52": 4.24}, "angles_deg": {"H82–P81–Ge49": 112, "Ge52–Ge49–P81": 58, "P81–H82–Ge52": 132, "Ge49–Ge52–H82": 49}, "imaginary_wavenumber_per_cm": 205, "bonded_neighbours_Å": {"Ge49": "H73 1.55, P81 2.37, Ge42 2.44, Ge41 2.45", "Ge52": "H76 1.57, Ge45 2.48, Ge44 2.48", "P81": "H84 1.41, H83 1.41, H82 1.43, Ge49 2.37", "H82": "P81 1.43"}, "loewdin_charges_e": {"Ge49": 0.13, "Ge52": -0.24, "P81": 0.43, "H82": 0.09, "mean of all atoms": 0.03}, "gap_eV": {"r²SCAN+rVV10": 1.42, "HSE06-D3(BJ)": 1.82}, "dipole_e_Å": 0.47}, {"state": "the path's end", "is": "a minimum", "energy_eV": -0.18, "lengths_Å": {"P81–Ge49": 2.35, "H82–Ge52": 1.53, "P81–H82": 2.66, "Ge49–Ge52": 4.33}, "bonded_neighbours_Å": {"Ge49": "H73 1.55, P81 2.35, Ge42 2.44, Ge41 2.45", "Ge52": "H82 1.53, H76 1.54, Ge44 2.43, Ge45 2.43", "P81": "H84 1.42, H83 1.42, Ge49 2.35", "H82": "Ge52 1.53"}, "loewdin_charges_e": {"Ge49": 0.16, "Ge52": 0.17, "P81": 0.0, "H82": -0.05, "mean of all atoms": 0.03}, "gap_eV": {"r²SCAN+rVV10": 1.49, "HSE06-D3(BJ)": 1.89}, "dipole_e_Å": -0.03}], "vibrations_at_its_top": {"method": "r²SCAN+rVV10, harmonic, with imaginary wavenumbers written as negative", "moving_atoms": "H5Ge2P", "zero_point_energy_less_the_reactants_eV": 0.04, "wavenumbers_per_cm": [2475, 2454, 2295, 1926, 1887, 1080, 1049, 959, 766, 567, 555, 477, 392, 379, 237, 201, 189, 173, 161, 125, 99, 70, 56, -138]}, "positions_Å": {"saddle 1": "Ge41 4.26 4.13 13.96; Ge42 7.19 7.01 13.99; Ge44 7.05 1.54 14.06; Ge45 9.80 4.28 14.05; Ge49 5.72 5.54 15.31; Ge52 7.97 3.38 15.39; H73 4.77 6.60 15.98; H76 8.68 2.68 16.60; P81 5.73 4.39 17.57; H82 5.74 2.99 17.44; H83 4.83 4.54 18.67; H84 6.95 4.59 18.25", "the path's end": "Ge41 4.30 4.18 14.03; Ge42 7.13 7.04 14.01; Ge44 7.02 1.44 13.99; Ge45 9.86 4.29 14.00; Ge49 5.47 5.86 15.37; Ge52 8.52 2.78 15.36; H73 4.36 6.91 15.56; H76 9.47 1.84 16.11; P81 6.05 5.27 17.57; H82 7.71 3.54 16.42; H83 5.59 6.52 18.06; H84 7.39 5.73 17.46"}}, {"sort": "exchange of its H with the face's Ge–H", "equation": "Ge–H* + PH₃ → Ge–PH₂* + H₂", "reacting_bonds": {"where_the_path's_search_began": "at a GeH bonded to three Ge, with that group's own hydrogen", "bonds_to_form": ["H80–H82", "P81–Ge56"], "bonds_to_break": ["Ge56–H80", "P81–H82"]}, "outcome": "One saddle was found on the path.", "values": [{"quantity": "barrier, from the bound molecule to the highest saddle", "eV": {"r²SCAN+rVV10": 2.11, "HSE06-D3(BJ)": 2.19, "optB88-vdW": 1.98, "rev-vdW-DF2": 1.93, "ωB97M-V": 2.62}, "agreement": "The slab's 5 methods with dispersion span 0.69 eV, or 33% of r²SCAN+rVV10's value."}, {"quantity": "energy of the highest saddle, from the reactants apart", "eV": {"r²SCAN+rVV10": 1.88, "HSE06-D3(BJ)": 1.85, "optB88-vdW": 1.71, "rev-vdW-DF2": 1.72, "ωB97M-V": 2.32}, "agreement": "The slab's 5 methods with dispersion agree on the sign, and span 0.61 eV, or 32% of r²SCAN+rVV10's value."}, {"quantity": "reaction energy with all the products on the surface, from the reactants apart", "eV": {"r²SCAN+rVV10": -0.34, "HSE06-D3(BJ)": -0.44, "optB88-vdW": -0.45, "rev-vdW-DF2": -0.39, "ωB97M-V": -0.29}, "agreement": "The slab's 5 methods with dispersion agree on the sign, and span 0.16 eV, or 47% of r²SCAN+rVV10's value."}, {"quantity": "reaction energy with the by-product in the gas, from the reactants apart", "eV": {"r²SCAN+rVV10": -0.32, "HSE06-D3(BJ)": -0.39, "optB88-vdW": -0.41, "rev-vdW-DF2": -0.37, "ωB97M-V": -0.25}, "agreement": "The slab's 5 methods with dispersion agree on the sign, and span 0.16 eV, or 50% of r²SCAN+rVV10's value."}, {"quantity": "desorption energy of the by-product, which includes the surface's relaxation afterwards, with no barrier searched for", "eV": {"r²SCAN+rVV10": 0.02, "HSE06-D3(BJ)": 0.04, "optB88-vdW": 0.04, "rev-vdW-DF2": 0.02, "ωB97M-V": 0.04}, "agreement": "The slab's 5 methods with dispersion agree on the sign, and span 0.02 eV."}], "states": [{"state": "the saddle", "is": "a saddle", "energy_eV": 1.88, "lengths_Å": {"H80–H82": 0.99, "P81–Ge56": 2.74, "Ge56–H80": 1.87, "P81–H82": 1.67}, "angles_deg": {"Ge56–H80–H82": 126, "P81–H82–H80": 112, "H80–Ge56–P81": 54, "H82–P81–Ge56": 66}, "imaginary_wavenumber_per_cm": 1174, "bonded_neighbours_Å": {"Ge56": "H80 1.87, Ge41 2.45, Ge48 2.47, Ge51 2.53, P81 2.74", "H80": "H82 0.99, Ge56 1.87", "P81": "H84 1.42, H83 1.45, H82 1.67, Ge56 2.74", "H82": "H80 0.99, P81 1.67"}, "loewdin_charges_e": {"Ge56": 0.12, "H80": -0.04, "P81": 0.03, "H82": 0.09, "mean of all atoms": 0.03}, "gap_eV": {"r²SCAN+rVV10": 1.34, "HSE06-D3(BJ)": 1.75}, "dipole_e_Å": 0.01}, {"state": "the path's end", "is": "a minimum", "energy_eV": -0.34, "lengths_Å": {"H80–H82": 0.74, "P81–Ge56": 2.34, "Ge56–H80": 4.24, "P81–H82": 3.16}, "bonded_neighbours_Å": {"Ge56": "P81 2.34, Ge48 2.45, Ge41 2.45, Ge51 2.50", "H80": "H82 0.74", "P81": "H84 1.42, H83 1.42, Ge56 2.34", "H82": "H80 0.74"}, "loewdin_charges_e": {"Ge56": 0.1, "H80": 0.03, "P81": 0.0, "H82": 0.04, "mean of all atoms": 0.03}, "gap_eV": {"r²SCAN+rVV10": 1.39, "HSE06-D3(BJ)": 1.79}, "dipole_e_Å": -0.04}, {"state": "the surface after the step", "is": "a minimum", "lengths_Å": {"P81–Ge56": 2.34}, "bonded_neighbours_Å": {"Ge56": "P81 2.34, Ge41 2.45, Ge48 2.45, Ge51 2.50", "P81": "H84 1.42, H83 1.42, Ge56 2.34"}, "loewdin_charges_e": {"Ge56": 0.1, "P81": 0.01, "mean of all atoms": 0.03}, "gap_eV": {"r²SCAN+rVV10": 1.39, "HSE06-D3(BJ)": 1.79}, "band_edges_from_the_vacuum_eV": {"r²SCAN+rVV10": {"highest_filled": -5.0, "lowest_empty": -3.61}, "HSE06-D3(BJ)": {"highest_filled": -5.18, "lowest_empty": -3.39}}, "dipole_e_Å": -0.06}]}], "rates": {"about": "Rates are by transition-state theory, from each named method's energies on r²SCAN+rVV10's structures, with a value for each temperature. The spread is the range of the methods' logarithms. rev-vdW-DF2 and optB88-vdW are close kin, so their agreement shows little. Gases are ideal, with their translation, rigid rotation, symmetry number and spin. Calculated vibrations are r²SCAN+rVV10's harmonic ones, of the whole molecule and of the surface's light atoms that it engages. A small imaginary one counts as real, and any under 50 cm⁻¹ is raised to that. Estimated vibrations come from a rule of ours, which turns a gas's rigid motions into soft vibrations and is fitted to calculated ones, so their prefactors are only typical ones. On 919 calculated states, most of them outside that fit, it misses the free energy's thermal part by 12% on average (about 13-fold in a rate at 280 °C), and by far more with bulky ligands, so it's shifted to match a like calculated state where there is one. Every site is taken to cover 0.2 nm², to match the calculated one, to ignore its neighbours and to trap each molecule that strikes it while it's empty. Desorption follows from that by detailed balance. “At once” marks a constant over kT/h, about 10¹³ s⁻¹, where this theory fails and no spread is given. A reaction's rate is how fast an unreacted site is converted for good, if that were its only reaction. A product can fall back until its by-product leaves, or until a further step uses it up, which is assumed to take a second. Only the time that a site spends unreacted is counted, so a rate can exceed that step's. The rate includes the wait for a molecule, so it can't exceed the collisions, and methods that all reach that limit may still differ on the barrier. Tunnelling, other conformers and a weakly bound molecule's free gliding are left out, so the spread isn't the whole error. These are single steps on an ideal face, and not rates of growth.", "celsius": [150, 250, 350, 450], "gas_pressure_Pa": 10, "log10_collisions_with_a_site_per_second": [4.6, 4.6, 4.6, 4.5], "the_whole_molecule": {"vibrations": "calculated", "entropy_of_adsorption_J_per_mol_K_at_250_C_and_1_bar": -112, "desorption": {"log10_rate_constant_per_second": {"r²SCAN+rVV10": [12.9, "at once", "at once", "at once"], "rev-vdW-DF2": ["at once", "at once", "at once", "at once"], "optB88-vdW": [12.3, 12.7, 12.9, 13.1], "HSE06-D3(BJ)": [11.6, 12.1, 12.4, 12.7], "ωB97M-V": [12.0, 12.4, 12.7, 12.9]}}, "log10_share_of_sites_taken_if_it_did_not_react": {"r²SCAN+rVV10": [-8.2, -8.6, -8.7, -8.9], "rev-vdW-DF2": [-8.4, -8.7, -8.9, -9.0], "optB88-vdW": [-7.7, -8.1, -8.4, -8.6], "HSE06-D3(BJ)": [-6.9, -7.5, -7.9, -8.1], "ωB97M-V": [-7.3, -7.8, -8.1, -8.3], "spread": [1.5, 1.2, 1.0, 0.9]}}, "reactions": [{"equation": "PH₃ → PH₂* + H*", "note": "By r²SCAN+rVV10 at 250 °C its product mostly falls back, so its rate rests on the assumed further step, and would be higher if that is quicker.", "vibrations": "calculated", "over_its_transition_state_from_the_bound_molecule": {"log10_prefactor_per_second_at_250_C": 11.6, "arrhenius_activation_energy_eV_at_250_C": {"r²SCAN+rVV10": 1.34, "rev-vdW-DF2": 1.2, "optB88-vdW": 1.2, "HSE06-D3(BJ)": 1.37, "ωB97M-V": 1.66}, "log10_rate_constant_per_second": {"r²SCAN+rVV10": [-4.3, -1.3, 0.8, 2.3], "rev-vdW-DF2": [-2.8, 0.0, 1.8, 3.2], "optB88-vdW": [-2.7, 0.0, 1.9, 3.2], "HSE06-D3(BJ)": [-4.8, -1.6, 0.5, 2.0], "ωB97M-V": [-8.2, -4.4, -1.8, 0.0], "spread": [5.5, 4.4, 3.7, 3.2]}}, "log10_reverse_rate_constant_per_second": {"r²SCAN+rVV10": [-2.5, 0.5, 2.6, 4.0], "rev-vdW-DF2": [-0.5, 2.1, 3.9, 5.2], "optB88-vdW": [-0.6, 2.0, 3.8, 5.1], "HSE06-D3(BJ)": [-2.7, 0.3, 2.4, 3.9], "ωB97M-V": [-5.9, -2.3, 0.2, 2.0], "spread": [5.4, 4.4, 3.7, 3.2]}, "log10_rate_of_first_reaching_its_product_per_site_per_second": {"r²SCAN+rVV10": [-12.6, -9.8, -8.0, -6.6], "rev-vdW-DF2": [-11.2, -8.7, -7.1, -5.8], "optB88-vdW": [-10.4, -8.1, -6.5, -5.4], "HSE06-D3(BJ)": [-11.7, -9.2, -7.4, -6.1], "ωB97M-V": [-15.5, -12.2, -10.0, -8.3], "spread": [5.1, 4.1, 3.5, 2.9]}, "log10_rate_per_site_per_second_if_it_were_the_only_reaction": {"r²SCAN+rVV10": [-12.6, -10.5, -10.5, -10.6], "rev-vdW-DF2": [-11.3, -10.9, -11.0, -11.0], "optB88-vdW": [-10.5, -10.2, -10.4, -10.5], "HSE06-D3(BJ)": [-11.7, -9.6, -9.8, -10.0], "ωB97M-V": [-15.5, -12.2, -10.4, -10.4], "spread": [5.0, 2.6, 1.2, 1.0]}}, {"equation": "Ge–H* + PH₃ → Ge–PH₂* + H₂", "vibrations": "calculated and estimated", "over_its_transition_state_from_the_bound_molecule": {"log10_prefactor_per_second_at_250_C": 11.6, "log10_rate_constant_per_second": {"r²SCAN+rVV10": [-12.1, -7.6, -4.5, -2.3], "rev-vdW-DF2": [-10.0, -5.9, -3.1, -1.1], "optB88-vdW": [-10.6, -6.4, -3.5, -1.4], "HSE06-D3(BJ)": [-13.1, -8.4, -5.2, -2.9], "ωB97M-V": [-18.2, -12.5, -8.6, -5.8], "spread": [8.2, 6.6, 5.5, 4.7]}}, "log10_rate_per_site_per_second_if_it_were_the_only_reaction": {"r²SCAN+rVV10": [-20.3, -16.1, -13.3, -11.2], "rev-vdW-DF2": [-18.5, -14.6, -12.0, -10.1], "optB88-vdW": [-18.3, -14.5, -11.9, -10.0], "HSE06-D3(BJ)": [-20.0, -15.9, -13.1, -11.0], "ωB97M-V": [-25.5, -20.3, -16.8, -14.2], "spread": [7.2, 5.8, 4.9, 4.2]}}]}, "run_times": ["placing of the adsorbate's starts, by geometry alone: 2 s on 4 vCPUs (AMD EPYC).", "relaxations with a learned potential, and not DFT, 2 runs (84 atoms): 2 to 18 s each on one shared H100.", "anneals by molecular dynamics, and relaxations with a learned potential, and not DFT, 4 runs (82 to 84 atoms): 13 to 40 s each on one shared H100.", "search for poses with the learned potential PET-MAD-S 1.6.0 and D3 (84 atoms): 644 s on 16 vCPUs (AMD EPYC).", "r²SCAN+rVV10 relaxation, with the learned potential PET-MAD choosing the steps, 13 runs (80 to 84 atoms): 53 to 191 s each on 16 vCPUs (AMD EPYC, Intel Xeon).", "r²SCAN+rVV10 single point, with a search for lower electronic states, 19 runs (80 to 84 atoms): 93 to 399 s each on 16 vCPUs (AMD EPYC, Intel Xeon).", "r²SCAN+rVV10 relaxation of a molecule in the DFT code, with the learned potential PET-MAD choosing the steps, 2 runs (2 to 4 atoms): 37 to 87 s each on 8 vCPUs (Intel Xeon).", "r²SCAN+rVV10 single point of a molecule in the DFT code, with a search for lower electronic states, 2 runs (2 to 4 atoms): 21 to 56 s each on 8 vCPUs (Intel Xeon).", "search for the step's paths with the learned potential PET-MAD and D3(BJ), 2 runs (84 atoms): 1,791 to 2,130 s each on 16 vCPUs (AMD EPYC, Intel Xeon).", "first guesses at the step's saddles with the learned potential PET-MAD and D3(BJ), 2 runs (84 atoms): 221 to 264 s each on 16 vCPUs (AMD EPYC).", "searches for saddles and their ends with a learned potential, and not DFT, 6 runs (84 atoms): 21 to 186 s each on one shared H100.", "turning groups about their bonds, with no energies, 2 runs: 3 s each on 4 vCPUs (AMD EPYC).", "checks of the proposed structures with the learned potential PET-MAD and D3(BJ), 2 runs (84 atoms): 51 to 69 s each on 8 vCPUs (Intel Xeon).", "r²SCAN+rVV10 search for saddles and their ends in the DFT code, with the learned potential PET-MAD choosing the steps, 3 runs (84 atoms): 533 to 6,425 s each on 32 vCPUs (AMD EPYC, Intel Xeon).", "rev-vdW-DF2 single point of a molecule in the DFT code, with a search for lower electronic states, 2 runs (2 to 4 atoms): 31 to 34 s each on 8 vCPUs (Intel Xeon).", "optB88-vdW single point of a molecule in the DFT code, with a search for lower electronic states, 2 runs (2 to 4 atoms): 29 to 30 s each on 8 vCPUs (Intel Xeon).", "HSE06-D3(BJ) single point of a molecule in the DFT code, with a search for lower electronic states, 2 runs (2 to 4 atoms): 33 to 35 s each on 8 vCPUs (Intel Xeon).", "ωB97M-V single point of a molecule in the DFT code, with a search for lower electronic states, 2 runs (2 to 4 atoms): 63 to 103 s each on 8 vCPUs (Intel Xeon).", "rev-vdW-DF2 single point, with a search for lower electronic states, 2 runs (80 to 84 atoms): 87 to 238 s each on 16 vCPUs (AMD EPYC, Intel Xeon).", "optB88-vdW single point, with a search for lower electronic states, 2 runs (80 to 84 atoms): 117 to 147 s each on 16 vCPUs (AMD EPYC, Intel Xeon).", "HSE06-D3(BJ) single point, with a search for lower electronic states, 2 runs (80 to 84 atoms): 822 to 864 s each on 16 vCPUs (Intel Xeon).", "ωB97M-V single point, with a search for lower electronic states, 2 runs (80 to 84 atoms): 2,312 to 4,196 s each on 16 vCPUs (AMD EPYC).", "rev-vdW-DF2 single points on 3 structures in the DFT code, with a search for lower electronic states (84 atoms): 250 s on 16 vCPUs (AMD EPYC).", "optB88-vdW single points on 3 structures in the DFT code, with a search for lower electronic states (84 atoms): 252 s on 16 vCPUs (AMD EPYC).", "HSE06-D3(BJ) single points on 3 structures in the DFT code, with a search for lower electronic states (84 atoms): 5,333 s on 16 vCPUs (Intel Xeon).", "ωB97M-V single points on 3 structures in the DFT code, with a search for lower electronic states (84 atoms): 6,507 s on 16 vCPUs (AMD EPYC).", "rev-vdW-DF2 single points on 4 structures in the DFT code, with a search for lower electronic states, 2 runs (84 atoms): 1,025 to 1,270 s each on 16 vCPUs (Intel Xeon).", "optB88-vdW single points on 4 structures in the DFT code, with a search for lower electronic states, 2 runs (84 atoms): 444 to 995 s each on 16 vCPUs (AMD EPYC, Intel Xeon).", "HSE06-D3(BJ) single points on 4 structures in the DFT code, with a search for lower electronic states, 2 runs (84 atoms): 2,933 to 6,598 s each on 16 vCPUs (AMD EPYC, Intel Xeon).", "ωB97M-V single points on 4 structures in the DFT code, with a search for lower electronic states, 2 runs (84 atoms): 10,119 to 23,051 s each on 16 vCPUs (AMD EPYC, Intel Xeon).", "r²SCAN+rVV10 search for saddles and their ends in the DFT code, with the learned potential PET-MAD choosing the steps, 2 runs (84 atoms): 722 to 1,929 s each on 16 vCPUs (AMD EPYC).", "r²SCAN+rVV10 force constants by finite differences in the DFT code, 4 runs (80 to 84 atoms): 674 to 1,633 s each on 16 vCPUs (AMD EPYC, Intel Xeon).", "r²SCAN+rVV10 force constants by finite differences in the DFT code (4 atoms): 112 s on 8 vCPUs (Intel Xeon)."]}